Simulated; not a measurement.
{"formula": "Cu2AuAlS4", "space_group": "I-42m", "property": "optical response and colour of a metal", "method": {"name": "r²SCAN", "program": "dft", "known_error": "In our tests on 21 metals, its reflectance near 633 nm missed the measured one by 4 percentage points in the median, but by 19 to 28 in copper, TiN and AuAl₂, and in an earlier test by 38 in VN."}, "notes": ["The spectrum is that of independent particles, without local fields or spin–orbit coupling. The free electrons' damping isn't calculated, but taken as 0.1 eV. The transitions between bands are smeared by 0.1 eV, and their lifetimes, which would smooth peaks and dips, are left out.", "A reflectance is a flat surface's at normal incidence, and the colour is that of its mirror reflection in daylight. They and ε are means over polarisations. The film is free-standing and has that mean ε, and the sunlight is AM1.5G. The sphere is far smaller than the wavelength, and a value for a range is a mean over photon energy. The dip is the lowest clear local minimum from 390 to 750 nm, and its place is only rough.", "r²SCAN puts the filled d bands of Cu too high, so any transitions from them begin too low, in a true metal by some tenths of an eV. These are the figures of the magnetic order that is given, and can change much with that order. The plasma energy and colour can be far off if the moments are false.", "The lowest plasmon is taken as the first energy at which ε₁ rises through zero with an ε₂ under 2, or under 5 if that zero is sharp. The strongest peak of energy loss can lie far higher."], "caution": "The crystal's structure or ground state is in some doubt; see the notes after the results.", "values": {"unscreened_plasma_energy_of_free_electrons_eV": 2.83, "least_unscreened_plasma_energy_over_polarisations_eV": 2.74, "polarisation_of_plasmon_and_onset": "none, as they are those of the mean ε", "lowest_plasmon_eV": 1.96, "interband_onset_eV": null, "width_of_clear_window_above_plasmon_eV": 1.65, "reflectance_percent": {"450 nm": 9, "550 nm": 4, "633 nm": 17, "650 nm": 31}, "permittivity_at_633_nm": {"ε1": 0.01, "ε2": 0.75}, "dip_in_reflectance": {"wavelength_nm": 580, "reflectance_percent": 2}, "interband_ε2": {"0.5 eV": 43, "0.75 eV": 20, "1 eV": 9.5, "1.25 eV": 4.7, "1.5 eV": 2.0, "2 eV": 0.59, "3 eV": 0.25, "5 eV": 5.7}, "colour_CIELAB": {"L*": 28, "a*": 23, "b*": -14, "C*": 27}, "sunlight_absorbed_by_an_opaque_piece_percent": 55, "daylight_through_a_10_nm_film_percent": 92, "width_of_hyperbolic_range_eV": 0.0, "absorption_of_a_small_sphere_in_water_um2_per_um3": {"400 to 700 nm": 7.5, "700 to 1350 nm": 33}, "mean_interband_ε2_from_800_to_2500_nm": 13}, "structure": {"cell": {"a": 5.392, "c": 10.474}, "sites": [["Cu", "4d", 0, 0.5, 0.25], ["Au", "2a", 0, 0, 0], ["Al", "2b", 0, 0, 0.5], ["S", "8i", 0.2349, 0.2349, 0.3682]], "relaxed_in": "r²SCAN", "starting_structure": "a calculated one from the Alexandria database"}, "ground_state": {"method": "r²SCAN", "program": "dft", "energy_above_hull_meV_per_atom": 99, "magnetic_order": "ferromagnetic", "kind_of_order_is_decided_in_this_method": false}, "notes_on_the_results": {"notes": ["The free electrons' plasma energy is 2.83 eV (2.9 across c and 2.7 along c). With the transitions between bands, the lowest plasmon lies at 1.96 eV, where the mean ε₁ rises through zero and ε₂, with the free electrons' part, is 0.75. By axis, the lowest plasmons are: 1.95 eV across c and 1.97 eV along c.", "Up to 8 eV, the mean ε₂ of the transitions between bands has local peaks of 0.81 at 2.5 eV and 9.3 at 5.5 eV. It is already over 1 at 0.3 eV, the lowest energy that is looked at, so no onset is given. But it falls under 1 higher up. Counting only energies below 5 eV, it stays there longest from 1.83 eV, and that stretch ends at 3.61 eV. It stays under 1 from the plasmon up to 3.61 eV, which is a clear window of 1.65 eV.", "At 633 nm, depending on the polarisation, it reflects 16% across c and 20% along c, a contrast of 4 points.", "Between 0.5 and 5 eV, a small sphere of it in water absorbs with its most prominent peak at 1.60 eV, where its cross-section for each volume is 91 μm² per μm³ and ε is −3.5 + 1.8i for the polarisation that absorbs most. The sphere's plasmon needs ε₁ near −3.5 and a small ε₂.", "The remaining notes are on the crystal's structure and ground state.", "The magnetic order is undecided, since the lowest states are too close to rank with confidence. DFT often gives a metal weak moments that the real one lacks, so this one's may not be real.", "The moments vanish in a run with spin–orbit coupling, so the magnetic order that is given may exist only without it."]}, "run_times": {"this_property": ["r²SCAN single point with independent-particle optics (8 atoms, 600 k-points, 88 bands, k·p interpolation between the k-points, spin-polarised): 4.2 min on 4 vCPUs (Intel Xeon)."]}}